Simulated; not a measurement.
{"formula": "Sc6MgRh5", "space_group": "Immm", "property": "plasma frequency and Fermi velocity", "method": {"name": "r²SCAN", "program": "The DFT code and BoltzTraP2 26.3.1", "known_error": "In our tests on 28 metals, its plasma frequencies missed the measured ones by 13% in the median and were mostly too high, most of all in the magnets Fe and FeSn, at 1.7 and 2.6 times the measured."}, "notes": ["BoltzTraP2 interpolated the bands from 3306 irreducible k-points. The sums over the Fermi surface are at 300 K, without spin–orbit coupling. The plasma frequency is Drude's, unscreened. All electrons are taken to have one mean free path λ, which isn't calculated. Correlations that make electrons heavier are left out."], "values": {"plasma_frequency_eV": 3.33, "rms_fermi_velocity_1e5_m_per_s": 4.06, "resistivity_times_mean_free_path_1e-16_ohm_m2": 19.4, "lowest_plasma_frequency_eV": 3.22, "highest_plasma_frequency_eV": 3.5, "resistivity_times_mean_free_path_along_best_axis_1e-16_ohm_m2": 18.9, "resistivity_times_mean_free_path_along_worst_axis_1e-16_ohm_m2": 19.6}, "structure": {"cell": {"a": 4.588, "b": 6.522, "c": 13.835}, "sites": [["Sc", "4g", 0, 0.2644, 0], ["Sc", "8l", 0, 0.2434, 0.328], ["Mg", "2b", 0, 0.5, 0.5], ["Rh", "2c", 0.5, 0.5, 0], ["Rh", "4i", 0, 0, 0.1625], ["Rh", "4j", 0.5, 0, 0.3325]], "relaxed_in": "r²SCAN", "starting_structure": "a calculated one from the Alexandria database"}, "ground_state": {"method": "r²SCAN", "program": "dft", "energy_above_hull_meV_per_atom": 29, "magnetic_order": "none"}, "notes_on_the_results": {"notes": ["The plasma frequency is 3.50 eV along b, 3.26 along c and 3.22 along a, with a root mean square of 3.33. On their own k-mesh, these sums have 0.44 states per eV and atom at the Fermi level.", "The resistivity times λ is 18.9 × 10⁻¹⁶ Ω m² along b, 19.6 along c and 19.6 along a, with a harmonic mean of 19.4."]}, "run_times": {"this_property": ["r²SCAN single point with band energies, 12 runs (12 atoms, 240 k-points): from 9 s (bands at 66 k-points) to 45 s (bands at 1,102 k-points) on 16 vCPUs (AMD EPYC), summing to 5.1 min.", "BoltzTraP2, band interpolation and Boltzmann transport, 4 runs (12 atoms, 8 bands): from 3 s (66 irreducible k-points) to 10 s (1,178 irreducible k-points) on 4 vCPUs (AMD EPYC), summing to 20 s.", "BoltzTraP2, band interpolation and Boltzmann transport (12 atoms, 8 bands, 3,306 irreducible k-points): 39 s on 32 vCPUs (AMD EPYC).", "Together these used 1.7 vCPU-hours."]}}